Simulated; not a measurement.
{"formula": "CsKS3", "space_group": "Cmc2_1", "property": "refractive index and optical absorption", "method": {"name": "r²SCAN+rVV10 by independent particles, moved to HSE06's gap, without excitons, local fields, phonons or spin–orbit coupling", "program": "dft", "known_error": "In our tests on 54 crystals with direct gaps over 1.2 eV, it missed the refractive index measured below the gap by 3% on average, while Abbe numbers were about a quarter too high, and absorption near the edge was often only half the measured."}, "notes": ["Local fields, which are strong in a molecule or a molecular ion, would lower the index most along its bonds, and can halve the birefringence.", "The onsets share the error of HSE06's gap. In our tests on 150 semiconductors to which it gave 1 to 4 eV, HSE06 missed the measured gap by 0.3 eV on average, and was up to about 1 eV too narrow in ionic ones.", "Coordinates of k are in the reciprocal axes of the conventional cell.", "The remaining notes are on the crystal's structure and ground state.", "The gap in r²SCAN+rVV10 is typically 20 to 30% too narrow, by our tests."], "values": {"refractive_index_at_long_wavelengths": 1.98, "electronic_permittivity": 3.92, "refractive_index_at_589_nm": 2.07, "refractive_index_at_589_nm_by_polarisation": {"along a": 2.27, "along b": 1.9, "along c": 2.03}, "birefringence_at_long_wavelengths": 0.311, "birefringence_at_589_nm": 0.372, "abbe_number": null, "onset_of_direct_absorption_at_1_per_μm_eV": 2.69, "onset_above_band_gap_eV": 0.18, "onset_of_direct_absorption_at_10_per_μm_eV": 3.66, "direct_absorption_at_589_nm_per_μm": 0, "efficiency_of_an_ideal_solar_cell_0.5_μm_thick_by_direct_absorption_percent": 8.1}, "structure": {"cell": {"a": 7.742, "b": 10.09, "c": 7.626}, "sites": [["Cs", "4a", 0, 0.0584, 0], ["K", "4a", 0, 0.3944, 0.2217], ["S", "4a", 0, 0.2941, 0.6752], ["S", "8b", 0.2138, 0.3353, 0.8327]], "relaxed_in": "r²SCAN+rVV10", "starting_structure": "a calculated one, made by putting other elements into a structure from the Materials Project or the Crystallography Open Database and relaxing it with the learned potential PET-OMat"}, "ground_state": {"method": "r²SCAN+rVV10", "program": "dft", "energy_above_hull_meV_per_atom": 0, "magnetic_order": "none"}, "notes_on_the_results": {"notes": ["Every transition is moved up by 0.81 eV, which makes the least direct gap 2.62 eV, as in HSE06. The band gap in HSE06 is 2.51 eV, and without phonons nothing is absorbed between the two.", "The transition across r²SCAN+rVV10's least direct gap, at the zone-boundary point k = (0, 1, 0), is weak: its Kane energy 2|p|²/m is 0.14 eV, as a mean over polarisations (0.00 along a, 0.00 along b and 0.42 along c). The first transition at that point whose mean Kane energy is 1 eV or more lies 2.72 eV higher.", "Some polarisation reaches 1 per μm at 2.63 eV, and at 2.90 eV all of them do, a spread of 0.27 eV. By axis, it is first reached at 2.89 eV along a, 2.90 eV along b and 2.63 eV along c.", "Up to 10 eV, the mean ε₂, smoothed by 0.1 eV, has 5 peaks, of which the lowest in energy and the most prominent are 1.3 at 3.9 eV, 4.4 at 7.0 eV, 5.8 at 7.6 eV and 5.7 at 8.5 eV.", "The mean index rises by 0.0990 from 656 to 486 nm, for an Abbe number of 10.8, which doesn't count, since the crystal absorbs at or near those wavelengths.", "Sunlight (AM1.5G) offers 6.1 mA/cm² above the band gap of 2.51 eV, of which a film 500 nm thick on a mirror, with no reflection at its front, absorbs 4.0 by direct transitions. With only the radiative loss of a perfect absorber with that gap, a film's efficiency would be 8.1%."]}, "run_times": {"this_property": ["HSE06 single point with band energies (10 atoms, 45 k-points, bands at 6 k-points): 16 s on 16 vCPUs (Intel Xeon).", "r²SCAN+rVV10 single point with independent-particle optics (10 atoms, 60 k-points, 30-point k-mesh for the optics, 89 bands, k·p interpolation between the k-points): 55 s on 4 vCPUs (Intel Xeon).", "r²SCAN+rVV10 single point with independent-particle optics (10 atoms, 60 k-points, 1 k-point for the optics, 20 empty bands): 36 s on 4 vCPUs (Intel Xeon).", "Together these used 10 vCPU-minutes."]}}